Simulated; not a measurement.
{"formula": "Sc6SnGe2Te3", "space_group": "C2/m", "property": "Mössbauer parameters", "of": {"nucleus": "119Sn"}, "method": {"name": "r²SCAN", "program": "dft", "known_error": "In our tests its isomer shifts missed 27 measured ones by 0.12 mm/s on average, and its splittings were typically a quarter off, and too large for tin(II)."}, "notes": ["The parameters are for atoms at rest. Velocities are for the γ ray of 23.87 keV. The splitting has the sign of eQVzz, for the excited level's tabulated quadrupole moment Q of −132 mb (Stone, IAEA, INDC(NDS)-0833, 2021).", "The isomer shift is against CaSnO₃ or SnO₂, from the density at the nucleus by a straight line that is fitted to the measured shifts of 27 sites. How well it ranks similar crystals hasn't been tested.", "Spin–orbit coupling is left out, which can move the gradients at and beside Sn and Te. In our tests it moved some heavy elements' by next to nothing, and Bi's in Bi₂Se₃ by over half."], "structure": {"cell": {"a": 17.906, "b": 4.05, "c": 8.257, "beta": 104.11}, "sites": [["Sc", "4i", 0.1664, 0, 0.1099], ["Sc", "4i", 0.1753, 0, 0.5658], ["Sc", "4i", 0.49, 0, 0.7507], ["Sn", "2a", 0, 0, 0], ["Ge", "4i", 0.3322, 0, 0.6637], ["Te", "2c", 0, 0, 0.5], ["Te", "4i", 0.3353, 0, 0.167]], "relaxed_in": "r²SCAN", "starting_structure": "a calculated one from the Alexandria database"}, "values": {"sites": {"Sn": {"isomer_shift_mm_per_s": 1.96, "quadrupole_splitting_mm_per_s": -0.31, "Vzz_1e21_V_per_m2": 3.42, "asymmetry": 0.77, "Vzz_axis": "along b"}}}, "ground_state": {"method": "r²SCAN", "program": "dft", "energy_above_hull_meV_per_atom": 33, "magnetic_order": "none"}, "notes_on_the_results": {"notes": ["At Sn, a coarser mesh of k-points changes the quadrupole splitting by 0.03 mm/s.", "By Löwdin's projections, Sn's valence shell holds 1.48 s and 3.45 p electrons, of which the p orbital along the axis of Vzz holds 1.11 electrons, and the two across it 1.17 each on average. These counts move charge from anions to cations, so they compare only between sites with like neighbours, and to about 0.03 electron. In our tests an imbalance of under 0.2 electron followed the gradient poorly. In a few test crystals an s electron was worth about +3.6 mm/s of shift, and a p electron −0.4."]}, "run_times": {"this_property": ["r²SCAN single point with electric field gradients, 2 runs (12 atoms): 12 s (288 k-points) and 28 s (756 k-points) on 16 vCPUs (AMD EPYC).", "r²SCAN single point (12 atoms, 288 k-points): 19 s on 16 vCPUs (AMD EPYC).", "Together these used 16 vCPU-minutes."]}}